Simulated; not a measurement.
{"formula": "TaCoPd", "space_group": "Cmcm", "property": "magnetic ground state among collinear orders", "method": {"name": "r²SCAN", "program": "dft", "known_error": "On metals of V to Ni other than oxides and halides in our tests, it told rightly whether a magnet has a net moment or is an antiferromagnet in 82 of 96, made strong magnets' net moments 14% too large on average, and gave moments to 13 of 22 that have no magnetic order. Its competing phases and elements may have used any of our builds. Put on one zero, their energies agreed within 0.13 meV per atom in nine of ten, but about one magnetic run in fifty ended in another state."}, "notes": ["The moments are spins alone, and a site's is that within a sphere whose radius is about 0.4 of its atom's shortest bond.", "The values with spin–orbit coupling rest on a further run, with no atom moved and the spins started along c. All the others leave it out.", "r²SCAN puts the magnetic metals Cr, Fe and Co too low in energy beside many of their compounds, so one that has been made can seem unstable, most of all where that element is among its competing phases.", "Plain r²SCAN's moments in the antiferromagnetic metals that we tested were about right where the measured ones are large, but 1 to 2 μB too high where those are about 2 μB or less. Plain r²SCAN also gives moments, small or large, to many metals that have no magnetic order."], "caution": "Some of these results are doubtful; see the notes after them.", "values": {"magnetic_order": "antiferromagnetic", "kind_of_order_is_decided_in_this_method": true, "net_moment_μB_per_formula_unit": 0.0, "site_moments_μB": {"Ta": [0.06, -0.06], "Co": [1.32, -1.32], "Pd": [0.04, -0.04]}, "with_spin_orbit": {"sizes_of_spin_moments_μB": {"Co": 1.31}}, "without_it_on_the_same_k_points": {"sizes_of_spin_moments_μB": {"Co": 1.32}}, "list_of_orders": [{"order": "the ground state's order (spins opposed in all of the Co–Co pairs at 2.66 Å, none at 3.08 Å and all at 5.60 Å)", "energy_meV_per_magnetic_atom": -101}, {"order": "spins opposed in half of the Co–Co pairs at 2.66 Å, none at 3.08 Å and half at 5.60 Å", "energy_meV_per_magnetic_atom": -41}, {"order": "spins opposed in none of the Co–Co pairs at 2.66 Å, none at 3.08 Å and all at 5.60 Å (1.0 μB on Co)", "energy_meV_per_magnetic_atom": -33}, {"order": "spins opposed in all of the Co–Co pairs at 2.66 Å, all at 3.08 Å and half at 5.60 Å", "energy_meV_per_magnetic_atom": -18.3}, {"order": "parallel spins (0.8 μB on Co)", "energy_meV_per_magnetic_atom": 0}]}, "structure": {"cell": {"a": 3.082, "b": 13.057, "c": 4.269}, "sites": [["Ta", "4c", 0, 0.0939, 0.25], ["Co", "4c", 0, 0.4393, 0.25], ["Pd", "4c", 0, 0.7707, 0.25]], "relaxed_in": "r²SCAN", "starting_structure": "a calculated one from the Alexandria database"}, "ground_state": {"method": "r²SCAN", "program": "dft", "energy_above_hull_meV_per_atom": 14}, "notes_on_the_results": {"notes": ["By their coarse meshes of k-points, the list's energies can be several meV off.", "Spins are opposed in all of the Co–Co pairs at 2.66 Å and in none at 3.08 Å. The spins form alternating (001) layers, 2.1 Å apart.", "This is the lowest state found from 17 collinear starts. The list's distances and energies, per Co, are from rougher runs with fewer k-points, on one structure close to the final one. With the two compared states relaxed and with the full k-points, this state lies 91 meV per Co below parallel spins. The list leaves out further states, from −12.3 up."]}}